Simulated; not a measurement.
{"formula": "CaZr2IrO8", "space_group": "Cmmm", "property": "magnetic ground state among collinear orders", "method": {"name": "r²SCAN", "program": "dft", "known_error": "On insulators without a U in our tests, it told rightly whether a magnet has a net moment or is an antiferromagnet in 124 of 135, missed measured ordered moments by 0.4 μB on average, and gave an order to 9 of 22 that really have none. Its competing phases and elements may have used any of our builds. Put on one zero, their energies agreed within 0.13 meV per atom in nine of ten, but about one magnetic run in fifty ended in another state."}, "notes": ["The moments are spins alone, and a site's is that within a sphere whose radius is about 0.4 of its atom's shortest bond. That holds only a third to three quarters of a 4d or 5d ion's spin.", "A label such as O2 counts that element's sites, in the structure's order.", "The values with spin–orbit coupling rest on a further run, with no atom moved and the spins started along c. All the others leave it out.", "The magnetic orders were compared without spin–orbit coupling, which is strong on Ir, and can change which is lowest."], "caution": "Some of these results are doubtful; see the notes after them.", "structure": {"cell": {"a": 6.794, "b": 6.878, "c": 6.548}, "sites": [["Ca", "2a", 0, 0, 0], ["Zr", "4l", 0, 0.5, 0.2457], ["Ir", "2d", 0, 0, 0.5], ["O", "4i", 0, 0.3191, 0], ["O", "4j", 0, 0.2862, 0.5], ["O", "8o", 0.1967, 0, 0.2919]], "relaxed_in": "r²SCAN", "starting_structure": "a calculated one from the Alexandria database"}, "values": {"magnetic_order": "antiferromagnetic", "kind_of_order_is_decided_in_this_method": true, "net_moment_μB_per_formula_unit": 0.0, "site_moments_μB": {"Ir": [1.04, -1.04], "O2": [0.08, -0.08], "O3": [0.18, -0.18]}, "with_spin_orbit": {"sizes_of_spin_moments_μB": {"Ir": 0.95, "O": {"from": 0.0, "to": 0.17}}}, "without_it_on_the_same_k_points": {"sizes_of_spin_moments_μB": {"Ir": 1.04, "O": {"from": 0.0, "to": 0.18}}}, "list_of_orders": [{"order": "the ground state's order (spins opposed in all of the Ir–Ir pairs at 4.84 Å and all at 6.55 Å)", "energy_meV_per_magnetic_atom": -100}, {"order": "spins opposed in all of the Ir–Ir pairs at 4.84 Å and none at 6.55 Å", "energy_meV_per_magnetic_atom": -96}, {"order": "spins opposed in half of the Ir–Ir pairs at 4.84 Å and all at 6.55 Å", "energy_meV_per_magnetic_atom": -56}, {"order": "spins opposed in half of the Ir–Ir pairs at 4.84 Å and none at 6.55 Å", "energy_meV_per_magnetic_atom": -54}, {"order": "parallel spins", "energy_meV_per_magnetic_atom": 0}]}, "ground_state": {"method": "r²SCAN", "program": "dft", "energy_above_hull_meV_per_atom": 94}, "notes_on_the_results": {"notes": ["By their coarse meshes of k-points, the list's energies can be several meV off.", "Spins are opposed in all of the Ir–Ir pairs at 4.83 Å and in all at 6.55 Å.", "This is the lowest state found from seven collinear starts. The list's distances and energies, per Ir, are from rougher runs with fewer k-points, on the structure relaxed from parallel spins. With the two compared states relaxed and with the full k-points, this state lies 101 meV per Ir below parallel spins. The list leaves out further states, from −4.0 up. In the list, the state at 0 is a metal.", "Without a U, the gap in r²SCAN of a compound with moments on an open d shell can be several times too narrow."]}}